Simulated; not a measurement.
{"formula": "CaLaNi", "space_group": "Immm", "property": "magnetic ground state among collinear orders", "method": {"name": "r²SCAN+rVV10", "program": "dft", "known_error": "On metals of V to Ni other than oxides and halides in our tests, it told rightly whether a magnet has a net moment or is an antiferromagnet in 82 of 96, made strong magnets' net moments 14% too large on average, and gave moments to 13 of 22 that have no magnetic order. Its competing phases and elements may have used any of our builds. Put on one zero, their energies agreed within 0.13 meV per atom in nine of ten, but about one magnetic run in fifty ended in another state."}, "notes": ["The moments are spins alone, and a site's is that within a sphere whose radius is about 0.4 of its atom's shortest bond.", "The polarisation is averaged over about 0.1 eV.", "Moments that are too large can reverse the polarisation's sign, as they do in iron.", "In our tests, without rVV10, r²SCAN made most magnetic metals' net moments too large, a few by over half. A weak moment can be several times too large, and even a large one may not be real."], "caution": "Some of these results are doubtful; see the notes after them.", "values": {"magnetic_order": "ferromagnetic", "kind_of_order_is_decided_in_this_method": false, "net_moment_μB_per_formula_unit": 0.5, "magnetisation_T": 0.067, "site_moments_μB": {"La": 0.05, "Ni": 0.11}, "spin_polarisation_at_fermi_level_percent": 14, "list_of_orders": [{"order": "parallel spins", "energy_meV_per_magnetic_atom": 0}, {"order": "no moments", "energy_meV_per_magnetic_atom": 26}]}, "structure": {"cell": {"a": 3.774, "b": 7.025, "c": 13.066}, "sites": [["Ca", "4i", 0, 0, 0.2666], ["La", "4g", 0, 0.2429, 0], ["Ni", "4j", 0.5, 0, 0.097]], "relaxed_in": "r²SCAN+rVV10", "starting_structure": "a calculated one from the Alexandria database"}, "ground_state": {"method": "r²SCAN+rVV10", "program": "dft", "energy_above_hull_meV_per_atom": 90}, "notes_on_the_results": {"notes": ["A rougher run with slight opposed spins ended close enough in energy to parallel spins that those may not be the lowest, so the kind of order isn't decided.", "By their coarse meshes of k-points, the list's energies can be several meV off.", "Another structure of this formula, one from Alexandria in space group Cmcm, lies 78 meV per atom below the crystal.", "This is the lowest state found from seven collinear starts. The list's distances and energies, per Ni, are from rougher runs with fewer k-points, on the structure relaxed from parallel spins. With the two compared states relaxed and with the full k-points, the best other state lies 17.0 meV per Ni higher. Most of the moment lies outside the spheres of the atoms that count as magnetic, so these energies aren't couplings between those atoms' spins. One rougher run, whose opposed spins are slight within the atomic spheres, ended 6.4 meV per Ni above parallel spins, and isn't counted among the other states. So parallel spins may lead by less or not at all."]}}